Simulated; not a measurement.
{"formula": "Ba6IrIn2", "space_group": "P2_1/c", "property": "Bader charges", "method": {"name": "r²SCAN, with Bader's analysis of the density", "program": "our DFT code", "known_error": "In our tests on over 100 crystals, our DFT code's and VASP's mean charges of an element differed by 0.01 e in the median, and by about 0.3 e at most, in perchlorates, where our DFT code's match a calculation with all the electrons."}, "notes": ["A Bader charge is not an oxidation state: in a salt it's usually smaller, and in an alloy it also counts how the atoms share the space.", "Our own script averages the atoms' charges, and gives any maximum of the density on a bond between two like atoms of a non-metal or metalloid to those atoms.", "Electrons between the atoms, as in an electride, count as an atom's unless the density has a maximum there.", "The values leave out spin–orbit coupling.", "The remaining notes are on the crystal's structure and ground state.", "r²SCAN can give a metal moments that are too large, or that the real one lacks, and can choose the wrong order."], "structure": {"cell": {"a": 8.115, "b": 8.893, "c": 14.215, "beta": 124.69}, "sites": [["Ba", "4e", 0.1497, 0.0244, 0.2468], ["Ba", "4e", 0.225, 0.7023, 0.0517], ["Ba", "4e", 0.3564, 0.1757, 0.0494], ["Ir", "2a", 0, 0, 0], ["In", "4e", 0.2765, 0.0882, 0.7483]], "relaxed_in": "r²SCAN", "starting_structure": "a calculated one from the Alexandria database"}, "values": {"mean_charges_e": {"Ba": 0.98, "Ir": -1.88, "In": -1.87}, "mean_basin_volumes_Å3": {"Ba": 39.4, "Ir": 39.5, "In": 69.4}, "electrons_outside_the_atoms_per_formula_unit": 0.24}, "ground_state": {"method": "r²SCAN", "program": "our DFT code", "energy_above_hull_meV_per_atom": 20, "magnetic_order": "ferromagnetic"}, "notes_on_the_results": {"notes": ["The density has maxima away from the nuclei, whose 0.24 electrons per formula unit belong to no atom."]}, "run_times": {"this_property": ["Our DFT code, r²SCAN single point with Bader charges (18 atoms, 120 k-points, spin-polarised): 2.4 min on 16 vCPUs (AMD EPYC)."]}}